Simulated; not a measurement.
{"formula": "Tl2VI2Br4", "space_group": "Immm", "property": "refractive index and optical absorption", "method": {"name": "r²SCAN+U+rVV10 by independent particles, moved to HSE06's gap, without excitons, local fields, phonons or spin–orbit coupling", "program": "dft", "known_error": "We have no test on magnets, and in our tests on 54 other crystals with direct gaps over 1.2 eV, it missed the refractive index measured below the gap by 3% on average."}, "notes": ["HSE06 can hold up moments and open a false gap in a compound that is really a metal, as many with one d electron or a mixed valence are.", "The onsets share the error of HSE06's gap. In our tests on 44 magnetic insulators of 3d metals, HSE06 missed the measured gap, mostly an edge of absorption, by 0.7 eV on average, and was usually too wide.", "The remaining notes are on the crystal's structure and ground state.", "In our tests on five chlorides and bromides, the gap in r²SCAN with a U was up to 1.5 eV too narrow.", "r²SCAN+U+rVV10 can choose the wrong magnetic order, or give one to a crystal that really has none.", "A U can give moments to a compound with one d electron that really has none, as it does the metal SrVO₃, and VO₂, whose ions really pair.", "With a U, an order of the d orbitals can distort a crystal far more than it really does."], "caution": "Some of these results are doubtful; see the notes after them.", "values": {"refractive_index_at_long_wavelengths": 2.54, "electronic_permittivity": 6.47, "refractive_index_at_589_nm": 2.78, "refractive_index_at_589_nm_by_polarisation": {"along a": 2.77, "along b": 3.25, "along c": 2.24}, "birefringence_at_long_wavelengths": 0.139, "birefringence_at_589_nm": 1.01, "abbe_number": null, "onset_of_direct_absorption_at_1_per_μm_eV": 1.35, "onset_above_band_gap_eV": 0.19, "onset_of_direct_absorption_at_10_per_μm_eV": 1.58, "direct_absorption_at_589_nm_per_μm": 12, "efficiency_of_an_ideal_solar_cell_0.5_μm_thick_by_direct_absorption_percent": 28.7}, "structure": {"cell": {"a": 7.181, "b": 7.183, "c": 11.197}, "sites": [["Tl", "4i", 0, 0, 0.2192], ["V", "2b", 0, 0.5, 0.5], ["I", "4j", 0.5, 0, 0.246], ["Br", "8n", 0.2572, 0.2407, 0]], "relaxed_in": "r²SCAN+U+rVV10 (U = 1 eV on V)", "starting_structure": "a calculated one from the Alexandria database"}, "ground_state": {"method": "r²SCAN+U+rVV10", "program": "dft", "energy_above_hull_meV_per_atom": 79, "magnetic_order": "antiferromagnetic"}, "notes_on_the_results": {"notes": ["Every transition is moved up by 0.70 eV, which makes the least direct gap 1.17 eV, as in HSE06. That is also its band gap, to within 0.02 eV.", "The transition across r²SCAN+U+rVV10's least direct gap is forbidden or nearly so: its Kane energy 2|p|²/m is under 0.01 eV. The first transition at that point whose mean Kane energy is 1 eV or more lies 2.69 eV higher.", "Some polarisation reaches 1 per μm at 1.25 eV, and at 1.45 eV all of them do, a spread of 0.20 eV. By axis, it is first reached at 1.25 eV along a, 1.45 eV along b and 1.38 eV along c.", "Up to 8 eV, the mean ε₂, smoothed by 0.1 eV, has peaks of 3.5 at 1.7 eV, 3.6 at 2.2 eV, 4.6 at 3.9 eV and 7.6 at 5.5 eV.", "Light of 589 nm lies above the direct gap, so the index there is the real part of a complex one, which we haven't tested and which can change fast with the wavelength. The mean index doesn't rise from 656 nm to 486, where it is 2.51 and 2.28, so it has no Abbe number.", "Sunlight (AM1.5G) offers 41.9 mA/cm² above the band gap of 1.16 eV, of which a film 500 nm thick on a mirror, with no reflection at its front, absorbs 36.0. With only the radiative loss of a perfect absorber with that gap, a film's efficiency would be 28.7%. That is as uncertain as the absorption near the edge.", "The shift exceeds the gap that it corrects, so the strength of the absorption near the edge is uncertain. Where that absorption is strong, the index is uncertain too, even at long wavelengths. In a magnet one shift for all transitions is crude, and those within an ion's own shell, which colour many such crystals, are missing. If p, d or f levels of Tl and I form a band edge, spin–orbit coupling mixes them, which can brighten a weak or forbidden transition, though not one that parity forbids, and can shrink the spread between polarisations.", "The order of its spins splits polarisations that the given structure makes alike, so the spread of the onsets is unsure, and the birefringence may owe something to that order.", "The remaining notes are on the crystal's structure and ground state.", "The crystal's relaxation began in space group I4/mmm with 9 atoms in the primitive cell, and didn't keep that symmetry.", "The spins lie 7.2 Å or more apart and hardly couple, so they would be paramagnetic at all but the lowest temperatures."]}, "run_times": {"this_property": ["HSE06 single point with band energies (18 atoms, 16 k-points, bands at 3 k-points, spin-polarised): 2.1 min on 16 vCPUs (Intel Xeon).", "r²SCAN+U+rVV10 single point with independent-particle optics (18 atoms, 64 k-points, 211 bands, k·p interpolation between the k-points, spin-polarised): 2.9 min on 16 vCPUs (Intel Xeon).", "r²SCAN+U+rVV10 single point with independent-particle optics (18 atoms, 64 k-points, 1 k-point for the optics, 34 empty bands, spin-polarised): 54 s on 16 vCPUs (Intel Xeon).", "Together these used 94 vCPU-minutes."]}}